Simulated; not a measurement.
{"formula": "Pd9AuSb2", "space_group": "P4/mmm", "property": "plasma frequency and Fermi velocity", "method": {"name": "r²SCAN", "program": "The DFT code and BoltzTraP2 26.3.1", "known_error": "In our tests on 28 metals, its plasma frequencies missed the measured ones by 13% in the median and were mostly too high, most of all in the magnets Fe and FeSn, at 1.7 and 2.6 times the measured."}, "notes": ["BoltzTraP2 interpolated the bands from 693 irreducible k-points. The sums over the Fermi surface are at 300 K, without spin–orbit coupling. The plasma frequency is Drude's, unscreened. All electrons are taken to have one mean free path λ, which isn't calculated. Correlations that make electrons heavier are left out."], "values": {"plasma_frequency_eV": 2.69, "rms_fermi_velocity_1e5_m_per_s": 3.01, "resistivity_times_mean_free_path_1e-16_ohm_m2": 24.2, "lowest_plasma_frequency_eV": 2.21, "highest_plasma_frequency_eV": 2.89, "resistivity_times_mean_free_path_along_best_axis_1e-16_ohm_m2": 22.1, "resistivity_times_mean_free_path_along_worst_axis_1e-16_ohm_m2": 29.9}, "structure": {"cell": {"a": 4.002, "c": 11.98}, "sites": [["Pd", "1a", 0, 0, 0], ["Pd", "2e", 0, 0.5, 0.5], ["Pd", "2g", 0, 0, 0.3369], ["Pd", "4i", 0, 0.5, 0.1675], ["Au", "1c", 0.5, 0.5, 0], ["Sb", "2h", 0.5, 0.5, 0.3239]], "relaxed_in": "r²SCAN", "starting_structure": "a calculated one from the Alexandria database"}, "ground_state": {"method": "r²SCAN", "program": "dft", "energy_above_hull_meV_per_atom": 18, "magnetic_order": "none"}, "notes_on_the_results": {"notes": ["The plasma frequency is 2.89 eV in the ab plane and 2.21 along c, with a root mean square of 2.69. On their own k-mesh, these sums have 0.49 states per eV and atom at the Fermi level.", "The resistivity times λ is 22.1 × 10⁻¹⁶ Ω m² in the ab plane and 29.9 along c, with a harmonic mean of 24.2."]}, "run_times": {"this_property": ["r²SCAN single point with band energies (12 atoms, 256 k-points, bands at 50 k-points): 28 s on 4 vCPUs (AMD EPYC).", "r²SCAN single point with band energies, 6 runs (12 atoms, 256 k-points): from 13 s (bands at 115 k-points) to 29 s (bands at 320 k-points) on 16 vCPUs (AMD EPYC), summing to 2.3 min.", "BoltzTraP2, band interpolation and Boltzmann transport, 4 runs (12 atoms, 11 bands): from 4 s (50 irreducible k-points) to 6 s (693 irreducible k-points) on 4 vCPUs (AMD EPYC), summing to 18 s.", "Together these used 39 vCPU-minutes."]}}